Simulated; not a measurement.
{"formula": "Li5SbSe4", "space_group": "Immm", "property": "band gap", "method": {"name": "HSE06, without phonons or spin–orbit coupling, but for the values that name the coupling", "program": "dft", "known_error": "In our tests on 150 semiconductors to which it gave 1 to 4 eV, HSE06 missed the measured gap by 0.3 eV on average, and was up to about 1 eV too narrow in ionic ones."}, "notes": ["HSE06's band edges were sought on its k-mesh, at points where the ground state's bands lie at or near their edges, and where its own levels pointed to a narrower gap. So a place that symmetry doesn't fix is usually taken from those bands, and is only rough.", "The change that spin–orbit coupling makes to the gap is from HSE06 made self-consistent with it.", "In our tests on 16 gaps under 4 eV, HSE06 with the coupling was 0.2 eV narrower than measured on average, and it can be 1 eV narrower in an ionic crystal.", "Coordinates of k are in the reciprocal axes of the conventional cell."], "values": {"band_gap_eV": 1.5, "gap_type": "indirect", "valence_top_at": "near k = (0.16, 0.5, 0.47)", "conduction_bottom_at": "zone-boundary point k = (0, 0.5, 0.5)", "least_direct_gap_eV": 1.9, "least_direct_gap_at": "zone-boundary point k = (0, 0.5, 0.5)", "band_gap_with_spin_orbit_eV": 1.45, "least_direct_gap_with_spin_orbit_eV": 1.84}, "structure": {"cell": {"a": 4.084, "b": 7.508, "c": 13.882}, "sites": [["Li", "2a", 0, 0, 0], ["Li", "8l", 0, 0.2059, 0.3207], ["Sb", "2d", 0.5, 0, 0.5], ["Se", "4h", 0, 0.2688, 0.5], ["Se", "4j", 0.5, 0, 0.2872]], "relaxed_in": "r²SCAN", "starting_structure": "a calculated one from the Alexandria database"}, "ground_state": {"method": "r²SCAN", "program": "dft", "energy_above_hull_meV_per_atom": 58, "band_gap_eV": 1.26, "band_gap_with_spin_orbit_eV": 1.21, "magnetic_order": "none"}, "notes_on_the_results": {"notes": ["At their nearest, the two edges' k-points lie 0.24 Å⁻¹ apart."]}, "run_times": {"this_property": ["HSE06 single point with band energies, 3 runs (10 atoms): from 10 s (16 k-points, bands at 2 k-points) to 20 s (80 k-points, bands at 2 k-points) on 16 vCPUs, summing to 41 s.", "HSE06+SOC single point with band energies (10 atoms, 16 k-points, bands at 2 k-points): 44 s on 16 vCPUs (Intel Xeon).", "Together these used 23 vCPU-minutes."]}}